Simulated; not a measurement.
{"property": "migration barrier, by several methods", "host": "ZnSe", "host_structure": "zinc-blende", "defect": "interstitial N", "charge": 1, "unpaired_electrons": 2, "definition": "The highest point of the lowest path that was found on which the guest can travel without end in at least one direction, counted from the defect's lowest form (a form is a relaxed local minimum), at a fixed charge and spin. As for diffusion in equilibrium, the path needn't pass through that form, though a guest that starts there has to get out of it first. The guest may take a host atom's site while that atom stays beside it (within 3.3 Å for the lowest form, unless the path has a lower one, and about 4.7 Å on the way, or 0.3 Å more in the larger cell). It leaves out the energy to form the defect, and any trapping at others. That path is r²SCAN's, for travel in all three dimensions. A rough first look in r²SCAN tried the charges +3, +1, 0 and −1. This one was taken as the lowest of those over part of the gap. It needn't be the stable one at a given Fermi level.", "in_every_method": "The structures are r²SCAN's, in fixed supercells on the host's r²SCAN lattice, and the other methods' values are at those. A method shares the doubts of those that it builds on. There is no zero-point, thermal or spin–orbit term, and the two functionals have no added dispersion term. The number of unpaired electrons is held. A charged cell has a uniform background, and no correction, which would nearly cancel in a barrier.", "check_against_measurements": "Only the two functionals were set against measurements of anything like this defect. The search can miss a lower form or path, which no later method would mend, and a measured barrier can include trapping or be along a harder direction.", "methods": [{"method": "r²SCAN", "program": "dft", "how": "Plane-wave PAW DFT, on the host's r²SCAN lattice, with the supercell fixed and all atoms free. Forms were relaxed from many starts and joined by climbing-image elastic bands, in r²SCAN at 420 eV, in 64 sites with 2×2×2 k-points. The search then went on from its low forms and hops in 128 sites with one mean-value k-point. In all it took 164 relaxations and 121 bands in r²SCAN. r²SCAN's barrier is from single points on the deciding structures, at 520 eV with 2×2×2 k-points. Those runs were made earlier, and aren't among the times below.", "known_error": "It missed 10 loosely measured barriers of interstitials, most in nitrides, by 0.43 eV on average (at worst 1.15 too low).", "doubts": ["Some of these results are doubtful; see the notes after them."], "barrier_eV": 1.31, "notes_on_the_results": {"doubts": ["If the spin changes on the way, to 0 unpaired electrons, the barrier in r²SCAN could be as low as 0.99 eV. The crossing between the spins wasn't calculated.", "If the spin changes on the way, to 0 unpaired electrons, the barrier in HSE06 could be as low as 1.06 eV. The crossing between the spins wasn't calculated. That was in the earlier runs, in which HSE06 also relaxed the structures.", "In r²SCAN, in the smaller cell, this record's own spin lies at only 0.99 eV at the highest saddle of the path with 0 unpaired electrons. So the search may have missed a lower path that needs no change of spin, though that path wasn't followed in this spin, and could be higher elsewhere."]}}, {"method": "HSE06", "program": "dft", "how": "r²SCAN's value, plus the change from r²SCAN to HSE06 in self-consistent single points, in 64 sites at 520 eV with 2×2×2 k-points.", "known_error": "With its own structures it did about as well as r²SCAN on those.", "barrier_eV": 1.35}, {"method": "RPA+ on r²SCAN's orbitals", "program": "dft", "how": "r²SCAN's value, plus the change from r²SCAN to exact exchange with random-phase correlation and a local short-range correction, evaluated once on r²SCAN's orbitals. That is for the whole cell of 64 sites at 500 eV, without the cores' correlation, at the one k-point (½, ½, 0).", "known_error": "It wasn't checked on this sort of defect, and was no nearer than r²SCAN to other guests' measured barriers. Another k-point moved its change by up to 0.24 eV in a test with a small gap, and by 0.03 or less in four others.", "barrier_eV": 1.36, "each_run_with_its_scf": ["47.9 minutes on 32 vCPUs, with 33 GiB", "44.0 minutes on 32 vCPUs, with 33 GiB"]}, {"method": "RPA+ on HSE06's orbitals", "program": "dft", "how": "HSE06's value, plus the change from HSE06 to exact exchange with random-phase correlation and a local short-range correction, evaluated once on HSE06's orbitals. That is for the whole cell of 64 sites at 500 eV, without the cores' correlation, at the one k-point (½, ½, 0).", "known_error": "It wasn't checked on this sort of defect, and was no nearer than r²SCAN to other guests' measured barriers. Other k-points moved its change by up to 0.05 eV in five hops in Si and Ge.", "barrier_eV": 1.38, "each_run_with_its_scf": ["60.7 minutes on 60 vCPUs, with 49 GiB", "67.5 minutes on 60 vCPUs, with 49 GiB"]}, {"method": "CCSD(T) embedded in RPA+", "program": "dft", "how": "The value in RPA+ on HSE06's orbitals, plus the change when coupled cluster with singles, doubles and perturbative triples replaces it for 60 electrons on and around 1 N, 2 Zn and 2 Se, in the same cell and at the same k-point. It keeps about 8 to 11 virtual natural orbitals for each occupied one, with an MP2 correction for more. The rest of the crystal stays in RPA+.", "known_error": "It wasn't checked on this sort of defect, and was no nearer than r²SCAN to other guests' measured barriers. A larger region or more virtual orbitals moved it by up to 0.03 eV in five simple closed-shell hops.", "barrier_eV": 1.43, "each_run_with_its_scf_and_rpa": ["160.4 minutes on 60 vCPUs, with 89 GiB", "168.6 minutes on 60 vCPUs, with 89 GiB"]}], "warnings_in_those_runs": {"correlation_precision": "With these settings, the correlated method runs partly below double precision."}, "structures": {"about": "r²SCAN's places in the smaller cell, in Å, of the atoms near the change, at the minimum and then at the saddle, where like atoms are paired by nearness. The saddle needn't lie beside the minimum, so the arrows needn't show a single hop, and an atom's periodic image may be nearer to the guest than the place that is shown. A star marks CCSD(T)'s region.", "unit_cell_ang": [[5.666, 0.0, 0.0], [0.0, 5.666, 0.0], [0.0, 0.0, 5.666]], "supercell_ang": [[0.0, -11.332, 0.0], [-11.332, 0.0, 0.0], [0.0, 0.0, -11.332]], "atoms": ["N* 0.00 0.00 0.00 → 0.43 0.33 -1.41", "Zn* 0.66 1.37 -1.37 → 0.43 2.23 -1.41", "Se* -1.74 -0.01 0.01 → -0.99 -0.21 0.00", "Zn* 0.66 -1.37 1.37 → 0.49 -1.53 1.48", "Se* 1.91 -0.05 -2.87 → 1.85 -0.21 -2.83", "Se 1.91 2.87 0.05 → 1.97 3.06 0.12", "Se -0.93 2.73 -2.73 → -1.10 3.05 -2.95", "Zn -2.70 -1.70 -1.69 → -2.46 -1.53 -1.47", "Zn -2.70 1.69 1.70 → -2.38 1.44 1.40"]}, "run_times": ["r²SCAN single point, in the DFT code, 2 runs (65 atoms): 75 to 76 s each on 16 vCPUs (AMD EPYC).", "HSE06 single point, in the DFT code, 2 runs (65 atoms): 477 to 528 s each on 16 vCPUs (AMD EPYC).", "RPA+ single point on r²SCAN's orbitals, in the DFT code, 2 runs (65 atoms): 2,640 to 2,872 s each on 32 vCPUs (AMD EPYC).", "RPA+ single point on HSE06's orbitals, in the DFT code, 2 runs (65 atoms): 3,641 to 4,049 s each on 60 vCPUs (Intel Xeon).", "CCSD(T) within RPA+ single point on HSE06's orbitals, in the DFT code, 2 runs (65 atoms): 9,625 to 10,114 s each on 60 vCPUs (Intel Xeon)."]}